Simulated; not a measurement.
{"formula": "VRuIr2", "space_group": "P4/mmm", "property": "Mössbauer parameters", "of": {"nucleus": "99Ru"}, "method": {"name": "r²SCAN", "program": "dft", "known_error": "In our tests its isomer shifts missed 11 measured ones by 0.06 mm/s on average, of a range of 1.9."}, "notes": ["The parameters are for atoms at rest. Velocities are for the γ ray of 89.4 keV. The coupling is eQVzz, for the excited level's tabulated quadrupole moment Q of +231 mb (Stone, IAEA, INDC(NDS)-0833, 2021).", "The isomer shift is against Ru metal, from the density at the nucleus by a straight line that is fitted to the measured shifts of 11 sites. Four of those are complex ions, which we calculated in salts of our own choice. We haven't compared this nucleus's calculated couplings with measured ones.", "Spin–orbit coupling is left out, which can move the gradients at and beside Ir. In our tests it moved some heavy elements' by next to nothing, and Bi's in Bi₂Se₃ by over half."], "values": {"sites": {"Ru": {"isomer_shift_mm_per_s": -0.06, "quadrupole_coupling_mm_per_s": -0.03, "Vzz_1e21_V_per_m2": -0.35, "asymmetry": 0, "Vzz_axis": "along c"}}}, "structure": {"cell": {"a": 3.798, "c": 3.795}, "sites": [["V", "1a", 0, 0, 0], ["Ru", "1c", 0.5, 0.5, 0], ["Ir", "2e", 0, 0.5, 0.5]], "relaxed_in": "r²SCAN", "starting_structure": "a calculated one from the Alexandria database"}, "ground_state": {"method": "r²SCAN", "program": "dft", "energy_above_hull_meV_per_atom": 2, "magnetic_order": "none"}, "notes_on_the_results": {"notes": ["By Löwdin's projections, Ru's d orbitals hold 7.28 electrons, and dxy + dx²−y² − (dxz + dyz)/2 − dz² is +0.10, with z along the axis of Vzz. These counts move charge from anions to cations, so they compare only between sites with like neighbours, and to about 0.03 electron. A positive imbalance makes Vzz more positive, but uneven p orbitals, which aren't counted, often outweigh it."]}, "run_times": {"this_property": ["r²SCAN single point with electric field gradients (4 atoms, 17,640 k-points): 16 s on 16 vCPUs (AMD EPYC).", "r²SCAN single point with electric field gradients (4 atoms, 6,750 k-points): 27 s on 4 vCPUs (AMD EPYC).", "r²SCAN single point (4 atoms, 3,920 k-points): 23 s on 4 vCPUs (AMD EPYC).", "Together these used 7.6 vCPU-minutes."]}}